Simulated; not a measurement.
{"formula": "Zn2P2S6", "space_group": "C2/m", "property": "point defect", "of": {"defect": "F on S's site", "site": ["S", "8j", 0.2474, 0.3345, 0.2474]}, "method": {"name": "HSE06 supercell at one k-point, with the atoms held where r²SCAN+rVV10 left them after a search in PBEsol, and corrected for its size", "program": "VASP 6.6.1, with our DFT code for the band gap and the permittivities, and pydefect 0.10.1 for the correction"}, "notes": ["Charges from +1 to −1 were calculated, in a supercell of 50 atoms whose images lie 10.2 Å apart. There, at one mean-value k-point, away from Γ, VASP relaxed eleven defect structures with PBEsol, and then, with r²SCAN+rVV10, the best at each charge that the defect held. A relaxation stops, often at its first step in the second functional, once it is predicted to gain under 4 meV more in the first or 8 meV in the second, and that gain is counted. One that runs out of steps may have up to 50 meV left. The size correction (after Kumagai and Oba) uses a static permittivity of 5.0 to 18.0 by axis. Of two sites it is on the one that is lowest at a charge of +1, by 0.02 eV in PBEsol. Its other charges were started only there, and on another site its levels may differ.", "Only the nearest neighbours are listed, so longer bonds may be left out.", "The remaining notes are on the crystal's structure and ground state.", "The gap in r²SCAN+rVV10 is typically 20 to 30% too narrow, by our tests."], "caution": "Some of these results are doubtful; see the notes after them.", "values": {"host_band_gap_eV": 3.18, "stable_charges": [1, -1], "transition_levels": [{"charges": "+1/-1", "above_valence_band_eV": 1.53, "below_conduction_band_eV": 1.65}]}, "structure": {"cell": {"a": 5.946, "b": 10.297, "c": 6.758, "beta": 106.93}, "sites": [["Zn", "4g", 0, 0.1674, 0], ["P", "4i", 0.4434, 0, 0.8303], ["S", "4i", 0.2505, 0, 0.2462], ["S", "8j", 0.2474, 0.3345, 0.2474]], "relaxed_in": "r²SCAN+rVV10", "starting_structure": "a calculated one from the Materials Project"}, "ground_state": {"method": "r²SCAN+rVV10", "program": "our DFT code", "energy_above_hull_meV_per_atom": 0, "magnetic_order": "none"}, "notes_on_the_results": {"notes": ["VASP then ran HSE06 on four of the defect's structures and on the perfect cell, with the atoms held. Those are the states that were stable in r²SCAN or might become so, and the hybrid hasn't tested any other charge. The valence-band top is the perfect cell's highest level, moved by r²SCAN's step from its k-point to the true top, and the gap of 3.2 eV is HSE06's by our DFT code.", "As the Fermi level rises through the gap, the defect's charge goes from +1 to −1. (+1/−1) lies 1.53 eV above the valence-band top and 1.65 eV below the conduction-band bottom. It takes more than one electron at once (negative U), and there the charge 0 lies 0.68 eV higher.", "Counting from the valence-band top, the study from r²SCAN+rVV10's energies, in the same gap, has (+1/−1) at 1.40 eV.", "At a charge of +1, it has 1 P at 1.60 Å, where S had 1 P at 2.03 Å, and lies 0.6 Å off the site. At a charge of −1, it has 2 Zn at 2.01 Å, where S had 1 P at 2.03 Å (of which 1 P is now 2.63 Å away), and lies 1.0 Å off the site.", "HSE06 often makes so wide a gap too narrow, by a few tenths of an eV or, in the widest, by over 2 eV, so levels may lie further from one edge or both than is given, and one just inside the true gap may be missed."], "on_the_method": {"known_error": "Twenty donors' levels were 0.13 eV from measured ones on average, but the eight deeper than 0.1 eV were 0.3 off and the worst 1.2."}}, "run_times": {"this_property": ["Our DFT code, r²SCAN single point, 2 runs (10 atoms): 4 s (48 k-points) and 12 s (192 k-points) on 4 vCPUs.", "Our DFT code, r²SCAN single point with band energies, 3 runs (10 atoms, 48 k-points): from 10 s (bands at 54 k-points) to 14 s (bands at 119 k-points) on 4 vCPUs, summing to 37 s.", "Our DFT code, HSE06 single point with band energies (10 atoms, 48 k-points, bands at 6 k-points): 75 s on 16 vCPUs (AMD EPYC).", "Our DFT code, r²SCAN single point with band energies (10 atoms, 100 k-points, bands at 4 k-points): 10 s on 4 vCPUs (AMD EPYC).", "Our DFT code, r²SCAN DFPT Γ-point phonons, permittivity and Born charges with their ground state (10 atoms, 84 k-points, further k-points of its own for the field's response): 5 s on one H100 GPU.", "pydefect, finite-size charge corrections, 40 runs: 2 to 6 s each on 4 vCPUs (AMD EPYC), summing to 2.9 min.", "Its runs, timed or not, include those on the perfect crystal, and the semilocal search for the defect's structures."]}}